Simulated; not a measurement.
{"formula": "YCu6Au6", "space_group": "Immm", "property": "Bader charges", "method": {"name": "r²SCAN, with Bader's analysis of the density", "program": "our DFT code", "known_error": "In our tests on over 100 crystals, our DFT code's and VASP's mean charges of an element differed by 0.01 e in the median, and by about 0.3 e at most, in perchlorates, where our DFT code's match a calculation with all the electrons."}, "notes": ["Sites are numbered by element in the order of the structure's list, and are given only where an element's atoms differ by 0.05 e or more.", "A Bader charge is not an oxidation state: in a salt it's usually smaller, and in an alloy it also counts how the atoms share the space.", "Our own script averages the atoms' charges, and gives any maximum of the density on a bond between two like atoms of a non-metal or metalloid to those atoms.", "Electrons between the atoms, as in an electride, count as an atom's unless the density has a maximum there.", "The values leave out spin–orbit coupling."], "values": {"mean_charges_e": {"Y": 1.91, "Cu": 0.2, "Au": -0.52}, "charges_of_unlike_sites_e": {"Au1": -0.44, "Au2": -0.62, "Au3": -0.49}, "mean_basin_volumes_Å3": {"Y": 14.2, "Cu": 11.5, "Au": 19.9}}, "structure": {"cell": {"a": 5.11, "b": 8.898, "c": 8.906}, "sites": [["Y", "2a", 0, 0, 0], ["Cu", "4j", 0.5, 0, 0.2382], ["Cu", "8k", 0.25, 0.25, 0.25], ["Au", "4g", 0, 0.3413, 0], ["Au", "4h", 0, 0.3156, 0.5], ["Au", "4i", 0, 0, 0.335]], "relaxed_in": "r²SCAN", "starting_structure": "a calculated one from the Alexandria database"}, "ground_state": {"method": "r²SCAN", "program": "our DFT code", "energy_above_hull_meV_per_atom": 0, "magnetic_order": "none"}, "run_times": {"this_property": ["Our DFT code, r²SCAN single point with Bader charges (13 atoms, 500 k-points): 17 s on 16 vCPUs (AMD EPYC)."]}}